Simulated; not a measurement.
{"formula": "Sr3Zn2Si4", "space_group": "C2/m", "property": "relaxed structure and formation energy", "method": {"name": "r²SCAN", "program": "dft", "known_error": "On alloys and other crystals with few anions or none in our tests, it missed measured formation enthalpies by 0.05 eV per atom and volumes by 1.5% on average. Its competing phases and elements may have used one too. Put on one zero, their energies agreed within 0.13 meV per atom in nine of ten, but about one magnetic run in fifty ended in another state."}, "notes": ["A learned potential took the relaxation's first steps, and DFT finished it. No distortion of lower symmetry was looked for, except any that an order of spins or orbitals brings, so the crystal may be unstable against one.", "The hull is built from a list of measured and predicted phases of these elements, in the same method. Most of those were relaxed by a learned potential and then loosely by DFT, which in a few left the potential's cell as it was.", "The states at the Fermi level are averaged over about 0.1 eV.", "A label such as Sr1 counts that element's sites, in the structure's order.", "The formation energy is relative to fcc Sr (ferromagnetic in r²SCAN, unlike the real metal; the moments lower that metal by about 8 meV per Sr atom), hcp Zn and diamond Si.", "Our list of phases has no other structure of this formula, so none was compared."], "values": {"formation_energy_eV_per_atom": -0.518, "energy_above_hull_meV_per_atom": 0, "cohesive_energy_eV_per_atom": 3.52, "band_gap_eV": 0.0, "states_at_fermi_level_per_eV_per_atom": 0.22, "unenhanced_sommerfeld_coefficient_mJ_per_K2_per_mol_of_atoms": 0.52, "density_g_per_cm3": 3.99, "volume_Å3_per_atom": 23.39, "magnetic_order": "none", "dimensions_of_bonding": 3, "is_polar": false, "nearest_neighbours_Å": {"Zn–Si": 2.4, "Sr–Zn": 3.29, "Sr–Si": 3.31}, "neighbours": {"Sr1": "8 Si (4 at 3.33, 2 at 3.35 and 2 at 3.37 Å) and 4 Zn at 3.39 Å", "Sr2": "4 Zn (1 at 3.29, 1 at 3.31 and 2 at 3.38 Å) and 8 Si at 3.31 to 3.37 Å", "Zn": "3 Si at 2.40 Å and 6 Sr at 3.29 to 3.39 Å", "Si1": "2 Zn at 2.40 Å, 1 Si at 2.41 Å and 6 Sr (4 at 3.34, 1 at 3.35 and 1 at 3.36 Å)", "Si2": "1 Zn at 2.40 Å, 2 Si at 2.44 Å and 6 Sr (1 at 3.31, 2 at 3.33 and 3 at 3.37 Å)"}, "lowest_mixture_of_other_formulas": [{"formula": "Sr2ZnSi3", "space_group": "Fmmm", "share_of_atoms": 0.667, "formation_energy_eV_per_atom": -0.507, "structure_is_from": "Alexandria"}, {"formula": "SrZnSi", "space_group": "P6_3/mmc", "share_of_atoms": 0.333, "formation_energy_eV_per_atom": -0.519, "structure_is_from": "the Materials Project"}], "energy_above_that_mixture_meV_per_atom": -7}, "structure": {"cell": {"a": 11.753, "b": 4.204, "c": 8.55, "beta": 94.7}, "sites": [["Sr", "2a", 0, 0, 0], ["Sr", "4i", 0.3373, 0, 0.3307], ["Zn", "4i", 0.3879, 0, 0.7167], ["Si", "4i", 0.0579, 0, 0.3902], ["Si", "4i", 0.281, 0, 0.9447]], "relaxed_in": "r²SCAN", "before_relaxation": {"source": "a calculated one from the Alexandria database", "space_group": "C2/m", "cell": {"a": 11.778, "b": 4.235, "c": 8.583, "beta": 95.15}, "sites": [["Sr", "2a", 0, 0, 0], ["Sr", "4i", 0.3371, 0, 0.3302], ["Zn", "4i", 0.3874, 0, 0.7166], ["Si", "4i", 0.0577, 0, 0.391], ["Si", "4i", 0.2811, 0, 0.9465]]}}, "notes_on_the_results": {"notes": ["The relaxed crystal is itself among the listed phases, one from Alexandria.", "No moments survive from a start with parallel spins.", "Its electrons could fill whole bands, but these overlap the next by at least 0.78 eV."]}, "run_times": {"relaxation_and_ground_state": ["The learned potential PET-MAD, first guess at the structure, which DFT may not use (9 atoms): 16 s on 4 vCPUs (AMD EPYC).", "r²SCAN single point, 2 runs (9 atoms): 10 s (162 k-points, light settings) and 14 s (48 k-points, spin-polarised) on 4 vCPUs (AMD EPYC).", "r²SCAN single point, 2 runs (9 atoms): 7 s (162 k-points, spin-polarised, light settings) and 10 s (432 k-points) on 16 vCPUs (AMD EPYC).", "r²SCAN relaxation, 2 runs (9 atoms, 5 steps): 11 s (200 k-points) and 16 s (432 k-points) on 16 vCPUs (AMD EPYC).", "r²SCAN single point with band energies, 2 runs (9 atoms, 240 k-points): 10 s (bands at 34 k-points) and 15 s (bands at 282 k-points) on 16 vCPUs (AMD EPYC).", "r²SCAN single point with band energies (9 atoms, 240 k-points, bands at 26 k-points): 20 s on 4 vCPUs (AMD EPYC).", "Together these used 22 vCPU-minutes."]}}